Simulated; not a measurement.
{"formula": "Sr2AuGa", "space_group": "P2_1/m", "property": "optical response and colour of a metal", "method": {"name": "r²SCAN", "program": "dft", "known_error": "In our tests on 21 metals, its reflectance near 633 nm missed the measured one by 4 percentage points in the median, but by 19 to 28 in copper, TiN and AuAl₂, and in an earlier test by 38 in VN."}, "notes": ["The spectrum is that of independent particles, without local fields or spin–orbit coupling. The free electrons' damping isn't calculated, but taken as 0.1 eV. The transitions between bands are smeared by 0.1 eV, and their lifetimes, which would smooth peaks and dips, are left out.", "A reflectance is a flat surface's at normal incidence, and the colour is that of its mirror reflection in daylight. They and ε are means over polarisations. The film is free-standing and has that mean ε, and the sunlight is AM1.5G. The sphere is far smaller than the wavelength, and a value for a range is a mean over photon energy.", "r²SCAN puts the filled d bands of Au too high, so any transitions from them begin too low, in a true metal by some tenths of an eV.", "The lowest plasmon is taken as the first energy at which ε₁ rises through zero with an ε₂ under 2, or under 5 if that zero is sharp. The strongest peak of energy loss can lie far higher. Over 8 eV ε₁ often grazes zero, so the plasmon can be many eV wide, and another zero could have counted. Its energy hasn't been tested against measurement."], "values": {"unscreened_plasma_energy_of_free_electrons_eV": 2.91, "least_unscreened_plasma_energy_over_polarisations_eV": 1.56, "polarisation_of_plasmon_and_onset": "in the direction in which the crystal conducts best", "lowest_plasmon_eV": 9.97, "interband_onset_eV": null, "reflectance_percent": {"450 nm": 37, "550 nm": 47, "633 nm": 58, "650 nm": 60}, "permittivity_at_633_nm": {"ε1": -4.3, "ε2": 8.5}, "interband_ε2": {"0.5 eV": 61, "0.75 eV": 53, "1 eV": 22, "1.25 eV": 14, "1.5 eV": 12, "2 eV": 8.2, "3 eV": 5.6, "5 eV": 5.0}, "plasmonic_quality_−ε1/ε2_at_633_nm": 0.51, "colour_CIELAB": {"L*": 75, "a*": 7, "b*": 13, "C*": 15}, "sunlight_absorbed_by_an_opaque_piece_percent": 42, "daylight_through_a_10_nm_film_percent": 49, "width_of_hyperbolic_range_eV": 0.0, "absorption_of_a_small_sphere_in_water_um2_per_um3": {"400 to 700 nm": 35, "700 to 1350 nm": 7.1}, "mean_interband_ε2_from_800_to_2500_nm": 30}, "structure": {"cell": {"a": 6.004, "b": 4.679, "c": 8.965, "beta": 104.8}, "sites": [["Sr", "2e", 0.2107, 0.25, 0.4273], ["Sr", "2e", 0.7187, 0.25, 0.9286], ["Au", "2e", 0.1696, 0.25, 0.7773], ["Ga", "2e", 0.6612, 0.25, 0.2764]], "relaxed_in": "r²SCAN", "starting_structure": "a calculated one from the Alexandria database"}, "ground_state": {"method": "r²SCAN", "program": "dft", "energy_above_hull_meV_per_atom": 50, "magnetic_order": "none"}, "notes_on_the_results": {"notes": ["The free electrons' plasma energy is 2.91 eV (4.4 along b, 1.8 at 47° from a and 1.6 at 32° from c). The plasmon is given for light polarised in the direction in which the crystal conducts best. That polarisation's ε₁ first rises through zero at 2.64 eV, but with an ε₂ of 5.3 that is too damped to count as a plasmon. The lowest zero that is sharp, or has little loss, is the plasmon at 9.97 eV.", "Up to 8 eV, the mean ε₂ of the transitions between bands has a local peak of 5.3 at 5.2 eV. For light polarised in the direction in which the crystal conducts best, the ε₂ of the transitions between bands is already over 1 at 0.3 eV, the lowest energy that is looked at, so no onset is given. A clear window, in which it stays under 1 just above the plasmon, is looked for only where the plasmon lies under 5 eV.", "At 633 nm, by axis, ε is −8.0 + 4.6i along b, −3.0 + 4.8i at 39° from c and −2.0 + 16i at 25° from a. Depending on the polarisation, the reflectance runs from 48 to 73%, a contrast of 25 points.", "Between 0.5 and 5 eV, a small sphere of it in water absorbs with its most prominent peak at 4.30 eV, where its cross-section for each volume is 76 μm² per μm³ and ε is −2.5 + 3.1i for the polarisation that absorbs most. The sphere's plasmon needs ε₁ near −3.5 and a small ε₂.", "From 2.45 eV to 4.63 eV, ε₁ is negative for one polarisation and positive for another, and that is the widest of several such stretches. But to count as hyperbolic it has to be larger in size than ε₂ in both, and no such range is 0.05 eV wide. Within that stretch it comes nearest at 4.12 eV, where ε is −3.5 + 4.9i at 23° from a and 2.4 + 3.5i at 38° from c."]}, "run_times": {"this_property": ["r²SCAN single point with independent-particle optics (8 atoms, 240 k-points, 120-point k-mesh for the optics, 140 bands, k·p interpolation between the k-points): 1.8 min on 4 vCPUs (AMD EPYC)."]}}